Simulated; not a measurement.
{"formula": "Rb3TaTe4", "space_group": "I-43m", "property": "effective masses", "method": {"name": "r²SCAN+rVV10 without spin–orbit coupling or phonons, as the bare bands' conductivity masses, averaged over each edge's carriers at 300 K", "program": "The DFT code and BoltzTraP2 26.3.1", "known_error": "In our tests against HSE06 with spin–orbit coupling, r²SCAN's mean masses were 8% off for the electrons of 12 semiconductors and 13% off for the holes of nine, which were mostly too light."}, "notes": ["The distance to the next band is the least at one k-point, among the states within 0.1 eV of the edge.", "Spin–orbit coupling on its heavy atoms can change the masses markedly.", "Spin–orbit coupling splits a degenerate valence top, and in our tests on nine cubic crystals made the holes' density-of-states mass 1.8 times lighter.", "The remaining notes are on the crystal's structure and ground state.", "The gap in r²SCAN+rVV10 is typically 20 to 30% too narrow, by our tests.", "With spin–orbit coupling a gap in r²SCAN+rVV10 is usually too narrow, so it needn't be nearer the real one than the gap without."], "caution": "The crystal's structure or ground state is in some doubt; see the notes after the results.", "structure": {"cell": {"a": 8.732}, "sites": [["Rb", "6b", 0, 0.5, 0.5], ["Ta", "2a", 0, 0, 0], ["Te", "8c", 0.1736, 0.1736, 0.1736]], "relaxed_in": "r²SCAN+rVV10", "starting_structure": "a calculated one, made by putting other elements into a structure from the Materials Project or the Crystallography Open Database and relaxing it with the learned potential PET-OMat"}, "values": {"electron_mass_mₑ": 0.93, "electron_density_of_states_mass_mₑ": 1.5, "effective_density_of_conduction_states_at_300_K_per_cm3": 4.4e+19, "conduction_bottom_at": "H", "distance_to_the_next_conduction_band_eV": 0.0, "hole_mass_mₑ": 0.99, "hole_density_of_states_mass_mₑ": 2.0, "effective_density_of_valence_states_at_300_K_per_cm3": 7.2e+19, "valence_top_at": "H", "distance_to_the_next_valence_band_eV": 0.0}, "ground_state": {"method": "r²SCAN+rVV10", "program": "dft", "energy_above_hull_meV_per_atom": 42, "magnetic_order": "none"}, "notes_on_the_results": {"notes": ["Two bands meet at the conduction bottom, to within 5 meV.", "Three bands meet at the valence top, to within 5 meV.", "The remaining notes are on the crystal's structure and ground state.", "The crystal lies 42 meV per atom above another structure of this formula, one built by analogy with a form of Rb₃TaO₄, in space group Pnma."]}, "run_times": {"this_property": ["r²SCAN+rVV10 single point with band energies, 3 runs (8 atoms, 3×3×3 k-mesh): from 11 s (bands at 6 k-points) to 36 s (bands at 48 k-points) on 4 vCPUs (Intel Xeon), summing to 61 s.", "r²SCAN+rVV10 single point with band energies, 3 runs (8 atoms, 3×3×3 k-mesh): from 16 s (bands at 61 k-points) to 29 s (bands at 320 k-points) on 16 vCPUs (Intel Xeon), summing to 71 s.", "BoltzTraP2, band interpolation and Boltzmann transport (8 atoms, 5 bands, 111 irreducible k-points): 6 s on 4 vCPUs (AMD EPYC).", "Together these used 23 vCPU-minutes."]}}